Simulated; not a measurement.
{"formula": "Mg3Rh2Au", "space_group": "P4/mmm", "property": "Mössbauer parameters", "of": {"nucleus": "197Au"}, "method": {"name": "r²SCAN", "program": "dft", "known_error": "Those of linear gold(I) were 11 to 38% too small, and those of square-planar gold(III) up to 1.9 mm/s off, most of all where the measured one is near zero."}, "notes": ["Spin–orbit coupling is left out, which can move the gradients at and beside Au. In our tests it moved some heavy elements' by next to nothing, and Bi's in Bi₂Se₃ by over half.", "The line was fitted to shifts from −1.47 to +2.45 mm/s, so one outside that range may be further off."], "values": {"sites": {"Au": {"isomer_shift_mm_per_s": null, "quadrupole_splitting_mm_per_s": -2.38, "Vzz_1e21_V_per_m2": -22.4, "asymmetry": 0, "Vzz_axis": "along c (towards a neighbouring Rh)"}}}, "structure": {"cell": {"a": 3.186, "c": 9.181}, "sites": [["Mg", "1a", 0, 0, 0], ["Mg", "2g", 0, 0, 0.318], ["Rh", "2h", 0.5, 0.5, 0.1646], ["Au", "1d", 0.5, 0.5, 0.5]], "relaxed_in": "r²SCAN", "starting_structure": "a calculated one from the Open Quantum Materials Database"}, "ground_state": {"method": "r²SCAN", "program": "dft", "energy_above_hull_meV_per_atom": 20, "magnetic_order": "none"}, "notes_on_the_results": {"notes": ["The parameters are for atoms at rest. Velocities are for the γ ray of 77.3 keV. The splitting has the sign of eQVzz, for the ground level's tabulated quadrupole moment Q of +547 mb (Stone, IAEA, INDC(NDS)-0833, 2021).", "At Au the isomer shift comes out as +4.31 mm/s.", "By Löwdin's projections in the DFT code, Au's d orbitals hold 9.82 electrons, and dxy + dx²−y² − (dxz + dyz)/2 − dz² is +0.02, with z along the axis of Vzz. These counts move charge from anions to cations, so they compare only between sites with like neighbours, and to about 0.03 electron. A positive imbalance makes Vzz more positive, but uneven p orbitals, which aren't counted, often outweigh it.", "The isomer shift is against a source in Pt, from the density at the nucleus by a straight line that is fitted to the measured shifts of 12 sites. It misses those by nearly a fifth of their range, so the shift isn't given as a value.", "The remaining notes are on the crystal's structure and ground state.", "The crystal lies 20 meV per atom above another structure of this formula, one from Alexandria in space group Cmmm."]}, "run_times": {"this_property": ["r²SCAN single point with electric field gradients (6 atoms, 4,056 k-points): 73 s on 4 vCPUs (Intel Xeon).", "r²SCAN single point with electric field gradients on a coarser k-mesh as a check (6 atoms, 1,960 k-points): 57 s on 4 vCPUs (Intel Xeon).", "r²SCAN single point (6 atoms, 968 k-points): 12 s on 4 vCPUs (AMD EPYC).", "Together these used 9.5 vCPU-minutes."]}}